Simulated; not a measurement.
{"formula": "LiYF4", "space_group": "I4_1/a", "property": "an insulator's quasiparticle gap, as photoemission measures it", "method": {"name": "G₀W₀, starting from the crystal as relaxed in r²SCAN", "program": "dft", "settings": {"start": "r²SCAN"}, "as_run": ["G₀W₀ from r²SCAN, by the DFT code, on the structure that r²SCAN relaxed in the DFT code, with the screening's full dependence on frequency and without spin–orbit coupling or phonons."], "by_quantity": ["band gap, least direct gap: G₀W₀ from r²SCAN"], "in_general": "One step of many-body perturbation theory corrects a starting functional's band edges for screened exchange and correlation. Excitons, phonons and spin–orbit coupling, which usually lower absorption edges, are left out. Started from r²SCAN it averaged 0.1 eV above 24 simple solids' measured gaps, and started from HSE06 0.3, scattering by 0.2. From r²SCAN, shallow filled d levels left gaps too narrow, by 1.4 eV in CuCl and 0.5 in ZnO, probably partly because our basis is incomplete. The DFT code calculates the quasiparticle levels. Our own scripts extrapolate them in plane waves and k-points, interpolate the corrections onto the crystal's denser bands, and for heavy atoms may estimate spin–orbit coupling from its effect in r²SCAN.", "caveats": ["Leaving out phonons usually makes such a gap too wide, but G₀W₀ itself can fall short here, and the two errors then partly cancel: against measured gaps with the phonons' narrowing removed, G₀W₀ from r²SCAN was 0.3 eV too narrow in MgO and 0.9 in LiF."]}, "notes": ["G₀W₀ from r²SCAN, by the DFT code, on the structure that r²SCAN relaxed in the DFT code, with the screening's full dependence on frequency and without spin–orbit coupling or phonons."], "values": {"band_gap_by_G₀W₀_from_r²SCAN_in_eV": 12.51, "least_direct_gap_by_G₀W₀_from_r²SCAN_in_eV": 12.53, "excess_of_the_least_direct_gap_over_the_band_gap_by_G₀W₀_from_r²SCAN_in_eV": 0.02}, "structure": {"origin_choice": 2, "cell": {"a": 5.158, "c": 10.728}, "sites": [["Li", "4a", 0, 0.25, 0.125], ["Y", "4b", 0, 0.25, 0.625], ["F", "16f", 0.1636, 0.0306, 0.7941]], "relaxed_in": "r²SCAN", "starting_structure": "a measured one from the Crystallography Open Database"}, "notes_on_the_results": {"notes": ["Band gap by G₀W₀: 12.51 eV, indirect, from the zone-boundary point k = (0, 0, 1) to Γ. The least direct gap is 12.53 eV, at Γ. Other k-points, in another valley or along a flat band, lie so near an edge in energy that whether the gap is direct is too close to tell. Taken at face value, the valence band is about as high at a point near k = (0.17, 0.17, 1) as at the zone-boundary point k = (0, 0, 1). Here k is in the reciprocal axes of the conventional cell.", "In r²SCAN, G₀W₀'s two edge states lie 8.92 eV apart. With bare exact exchange in place of r²SCAN's exchange and correlation they would lie 20.5 eV apart, so screening takes back 8.0 eV. The quasiparticles' weights Z are 0.81 at the top and 0.89 at the bottom.", "Convergence: 32 k-points, with the screening and the empty bands cut off at 100 eV, give an unconverged 11.76 eV. Extrapolating the mesh, from 16 and 32 points, changes that by −0.01 eV. Extrapolating the basis, by runs with harder PAW files and cutoffs of up to 260 eV on a coarser mesh, and by a remainder that is fitted to higher cutoffs in small cells, changes it by +0.76 eV. The numerical error is about ±0.15 eV, mostly from the basis.", "Leaving out phonons usually makes such a gap too wide, but G₀W₀ itself can fall short here, and the two errors then partly cancel: against measured gaps with the phonons' narrowing removed, G₀W₀ from r²SCAN was 0.3 eV too narrow in MgO and 0.9 in LiF. Spin–orbit coupling changes r²SCAN's gap by under 0.02 eV."], "on_the_method": {"caveats": ["The numerical error is about ±0.15 eV, mostly from the basis."], "uncertainty_of_the_calculation": {"band gap": "0.15 eV"}}}, "run_times": {"this_calculation": ["G₀W₀@r²SCAN quasiparticle energies with their ground state, 5 runs (12 atoms): from 60 s (2×2×2 k-mesh, 366 bands, 100 eV screening cutoff) to 5.4 min (32 k-points, 366 bands, 100 eV screening cutoff) on 4 vCPUs (AMD EPYC), summing to 13 min.", "G₀W₀@r²SCAN quasiparticle energies with their ground state (12 atoms, 2×2×2 k-mesh, 1,401 bands, 260 eV screening cutoff): 8.2 min on 16 vCPUs (AMD EPYC).", "r²SCAN single point with band energies (12 atoms, 75 k-points, bands at 4 k-points): 3 s on 4 vCPUs (AMD EPYC).", "r²SCAN+SOC single point with band energies (12 atoms, 75 k-points, with a search for the band edges over many further k-points): 50 s on 16 vCPUs (Intel Xeon).", "Together these used 3.3 vCPU-hours."]}}